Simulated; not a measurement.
{"formula": "CsBF4", "space_group": "Pnma", "property": "point defect", "of": {"defect": "O on F's site", "site": ["F", "4c", 0.1237, 0.25, 0.556]}, "method": {"name": "HSE06 supercell at one k-point, with the atoms held where r²SCAN left them after a search in PBEsol, and corrected for its size", "program": "VASP 6.6.1, with our DFT code for the band gap and the permittivities, and pydefect 0.10.1 for the correction"}, "notes": ["The remaining notes are on the crystal's structure and ground state.", "The gap of a halide in r²SCAN is typically 25 to 35% too narrow, by our tests."], "caution": "Some of these results are doubtful; see the notes after them.", "values": {"stable_charges": null, "transition_levels": null}, "structure": {"cell": {"a": 9.73, "b": 5.702, "c": 7.653}, "sites": [["Cs", "4c", 0.1967, 0.25, 0.1559], ["B", "4c", 0.0406, 0.25, 0.7047], ["F", "4c", 0.1237, 0.25, 0.556], ["F", "4c", 0.4013, 0.25, 0.8405], ["F", "8d", 0.0693, 0.0494, 0.806]], "relaxed_in": "r²SCAN", "starting_structure": "a measured one from the Crystallography Open Database"}, "ground_state": {"method": "r²SCAN", "program": "our DFT code", "energy_above_hull_meV_per_atom": 0, "magnetic_order": "none"}, "notes_on_the_results": {"notes": ["Charges from +3 to −1 were calculated, in a supercell of 48 atoms whose images lie 9.5 Å apart. There, at one mean-value k-point, away from Γ, VASP relaxed 22 defect structures with PBEsol, and then, with r²SCAN, the best at each charge that the defect held. A relaxation stops, often at its first step in the second functional, once it is predicted to gain under 4 meV more in the first or 8 meV in the second, and that gain is counted. One that runs out of steps may have up to 50 meV left. The size correction (after Kumagai and Oba) uses a static permittivity of 4.2 to 5.4 by axis. Of three sites it is on the one that is lowest at a charge of −1, by 0.01 and 0.03 eV in PBEsol. Its other charges were started only there, and on another site its levels may differ.", "VASP then ran HSE06 on five of the defect's structures and on the perfect cell, with the atoms held. Those are the states that were stable in r²SCAN or might become so, and the hybrid hasn't tested any other charge. The valence-band top is the perfect cell's highest level, moved by r²SCAN's step from its k-point to the true top, and the gap of 10.0 eV is HSE06's by our DFT code.", "Its levels in HSE06 aren't settled, since not every run finished soundly.", "Counting from the valence-band top, the study from r²SCAN's energies, in the same gap, has (+2/+1) at 0.60 eV; (+1/0) at 1.83 eV; (0/−1) at 5.26 eV.", "These further numbers aren't settled. By HSE06's own states, at +2, +1, 0 and −1, (+2/+1) lies 0.59 eV above the valence-band top, (+1/0) lies 1.72 eV above the valence-band top and (0/−1) lies 4.72 eV below the conduction-band bottom.", "The remaining notes are on the crystal's structure and ground state.", "Learned potentials relaxed some other structures of this formula and put them higher, and DFT didn't calculate them, so one may still be lower."], "on_the_method": {"known_error": "Only two deep acceptors' levels were checked, which were 0.06 and 0.13 eV deeper than measured."}}, "run_times": {"this_property": ["Our DFT code, r²SCAN single point (24 atoms, 24 k-points): 24 s on 4 vCPUs (Intel Xeon).", "Our DFT code, HSE06 single point (24 atoms, 18 k-points): 45 s on 16 vCPUs (AMD EPYC).", "Our DFT code, r²SCAN single point with band energies (24 atoms, 54 k-points, bands at 4 k-points): 34 s on 4 vCPUs (Intel Xeon).", "Our DFT code, r²SCAN DFPT Γ-point phonons, permittivity and Born charges with their ground state (24 atoms, 24 k-points, further k-points of its own for the field's response): 32 s on 16 vCPUs (AMD EPYC).", "pydefect, finite-size charge corrections, 27 runs: 1 to 4 s each on 4 vCPUs, summing to 58 s.", "Its runs, timed or not, include those on the perfect crystal, and the semilocal search for the defect's structures."]}}